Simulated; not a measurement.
{"property": "XPS core-level shifts at a defect", "host": "β-Ga₂O₃", "formula": "Ga2O3", "space_group": "C2/m", "defect": "Hf on a site of Ga next to In on a site of Ga", "symbol": "Hf_Ga–In_Ga(+1)", "charge": 1, "series": ["Core-level shifts of Hf in β-Ga₂O₃", "Core-level shifts of In in β-Ga₂O₃", "Core-level shifts of the host's atoms around a guest on a site of Ga next to In on a site of Ga in β-Ga₂O₃"], "method": "Every value is calculated by DFT, and not measured, in the plane-wave PAW program VASP 6.6.1. The cell has 170 sites, on a lattice from r²SCAN in our DFT code, with one mean-value k-point, a cutoff of 410 eV, a finer grid for the density than usual and the PAW files Ga_d_GW, Hf_sv_GW, In_d and O. The start is the lowest state of this charge in an earlier search of many sites, shapes and spins, in r²SCAN and HSE06. Its relaxation is in the meta-GGA r²SCAN, as a closed shell. That state's bonds, charges and core levels are used to choose at most three atoms, within 5.5 Å of the defect. On that structure, r²SCAN, the screened hybrid HSE06 and the GGA PBEsol give each one's binding energy as the difference of two total energies (ΔSCF), without and with a whole core hole. Its electron leaves the cell, the valence electrons relax, and the atoms and the other core electrons are held. The hole has no spin, and there is no spin–orbit coupling. Such an energy holds a constant of the PAW file, so only its shift is given, from a reference in the same supercell. Our own code aligns each cell with the perfect one by its far atoms' core levels, and takes out the potential of a charged defect's images, as Kumagai and Oba's point charges (Phys. Rev. B 89, 195205) in the crystal's calculated static permittivity. Bader charges are from critic2, with the smooth valence density summed in the whole density's basins, so they can differ from all-electron ones. The warm-ups start from neutral atoms' density, which in a charged cell draws a harmless warning from VASP's mixer (BRMIX).", "definitions": "A positive shift is to a higher binding energy. It's that between two peaks of one sample, with one Fermi level, in the limit of few defects. A defect that moves the Fermi level also moves all the peaks together, which isn't counted. A charged defect's own potential is counted, with no screening by free carriers or by a nearby defect of the other sign. The initial-state part is from the Kohn–Sham core level in the ground state, and the screening part is the rest, which is negative where the electrons screen the hole better than at the reference. The final state is the one that an SCF with a closed shell reached, and there are no satellites, widths or intensities. Few atoms lie beside a dilute defect, so a shift doesn't show that its peak could be seen. A small v is a vacancy.", "lab_check": "This method missed its lab check, whose mark was a mean miss of 25%. On 36 shifts of a host's atom with one or two known bonds changed, r²SCAN's mean miss was 0.63 eV, or 56% of the measured shifts' mean size (59% in HSE06 and 52% in PBEsol). Of the 34 that were measured at 0.3 eV or more, it gave 33 the right sign and 1 almost no shift, but it gave the smaller shift of Si–H in silicon the wrong sign. All are lines of O, C, Si, Ge or As, so no metal's line was checked, and none was measured at a lone defect in a bulk crystal. They are of the same bond at a surface, at an interface or in a film, where its strain, screening and charge differ. Our shift was too large in 13 of the 14 where our defect was charged (mostly O–H), and too small in 15 of the 22 where it was neutral. On 6 shifts between two forms of a guest, mostly in heavily doped or implanted samples, r²SCAN's mean miss was 2.55 eV (89%), with every sign right. Most of that miss is from two shifts in SiO₂ between forms of opposite charge, which it made about 2.5 times too large.", "known_error": "In our tests in r²SCAN, a cell about twice as large moved 35 shifts at 16 charged defects by a mean 0.02 eV (1.5% of their mean size) and at most 0.08, and 12 shifts at 6 neutral ones by a mean 0.04 eV (6%) and at most 0.15, at a deep defect in silicon. A cutoff of 600 eV with harder PAW files for the light elements moved 20 shifts by a mean 0.01 eV (0.7%). Like atoms' core levels in the perfect cells differ by up to 0.04 eV, and mostly by under 0.01, so a shift of under 0.1 eV means little. Searching 61 defects again, with three times the random moves, found a lower state at 7 of their 183 stable charges (4%).", "notes": ["In our tests on a few gas molecules, this PAW file for Hf, with its frozen core, made Hf 4f shifts from the HfO₂ molecule's line about 0.3 eV (19%) larger than all-electron ΔSCF's in PySCF."], "lines": [{"line": "Hf 4f", "atom": "Hf1", "which": "the defect's own Hf", "neighbours_in_r²SCAN": "6 O at 2.01 to 2.15 Å", "Bader_charge_in_r²SCAN_e": 2.65, "against": "the line of Hf_Ga(+1) in the same crystal", "shift_eV": {"r²SCAN": 0.0, "HSE06": 0.0, "PBEsol": 0.0}, "agreement_between_methods": "The three methods agree that it's within 0.1 eV of zero. They span 0.00 eV.", "parts_in_r²SCAN_eV": {"initial_state": 0.0, "screening": 0.0}, "alignment_and_images_included_in_r²SCAN_eV": 0.07, "reference_sites_in_r²SCAN": [{"neighbours": "6 O at 2.01 to 2.15 Å", "Bader_charge_e": 2.65}]}, {"line": "In 3d", "atom": "In2", "which": "the defect's own In", "neighbours_in_r²SCAN": "6 O at 2.06 to 2.23 Å", "Bader_charge_in_r²SCAN_e": 1.97, "against": "the line of In_Ga(0) in the same crystal", "shift_eV": {"r²SCAN": 0.43, "HSE06": 0.44, "PBEsol": 0.41}, "agreement_between_methods": "The three methods agree on the sign. They span 0.03 eV, or 7% of their mean size.", "parts_in_r²SCAN_eV": {"initial_state": 0.44, "screening": -0.01}, "alignment_and_images_included_in_r²SCAN_eV": 0.36, "reference_sites_in_r²SCAN": [{"neighbours": "6 O at 2.07 to 2.20 Å", "Bader_charge_e": 1.97}]}, {"line": "O 1s", "atom": "O10", "which": "the O whose bonds the defect changes most, or one of several such, which is on or near a site of its own, 2.1 Å from the nearest part of the defect", "neighbours_in_r²SCAN": "2 Ga at 1.88 to 2.12 Å, 1 Hf at 2.15 Å and 1 In at 2.19 Å", "Bader_charge_in_r²SCAN_e": -1.33, "against": "the line of O on the same kind of site in the perfect crystal", "shift_eV": {"r²SCAN": 0.42, "HSE06": 0.44, "PBEsol": 0.38}, "shift_from_the_mean_line_of_all_its_sites_eV": {"r²SCAN": 0.52, "HSE06": 0.55, "PBEsol": 0.49}, "agreement_between_methods": "The three methods agree on the sign. They span 0.06 eV, or 15% of their mean size.", "parts_in_r²SCAN_eV": {"initial_state": 0.4, "screening": 0.02}, "alignment_and_images_included_in_r²SCAN_eV": 0.44, "reference_sites_in_r²SCAN": [{"is_this_atom's": true, "share": 0.33, "neighbours": "4 Ga at 1.87 to 2.08 Å", "Bader_charge_e": -1.31, "shift_from_the_mean_eV": 0.1}, {"share": 0.33, "neighbours": "3 Ga at 1.84 to 1.94 Å", "Bader_charge_e": -1.3, "shift_from_the_mean_eV": 0.12}, {"share": 0.33, "neighbours": "3 Ga at 1.84 to 1.94 Å", "Bader_charge_e": -1.3, "shift_from_the_mean_eV": -0.22}]}], "structure_in_r²SCAN": {"shape": "One Hf lies on a 6-fold site of Ga, with 6 O at 2.01 to 2.15 Å. One In lies on a 6-fold site of Ga, with 6 O at 2.06 to 2.23 Å. Those two atoms are 3.27 Å apart. The site of Ga that holds Hf is of kind 2 of 2, which has 6 O at 1.94 to 2.07 Å in the perfect crystal. The site of Ga that holds In is of kind 2 of 2, which has 6 O at 1.94 to 2.07 Å in the perfect crystal.", "largest_force_eV_per_Å": 0.03, "triplet_above_the_closed_shell_at_this_structure_and_k_point_eV": 3.65, "nearest_and_most_shifted_atoms": {"columns": "atom, x, y and z (Å from the defect's middle), Bader charge (e), and initial-state shift (eV; Ga 2p, Hf 4f, In 3d and O 1s) from its own site in the perfect crystal, or for one of the defect's own atoms from its reference", "rows": ["Hf1 -0.899 -0.776 -1.122 +2.65 +0.00", "In2 0.899 0.776 1.123 +1.97 +0.44", "O3 -0.531 -2.387 -2.269 -1.30 +0.62", "O4 -2.896 -0.768 -1.408 -1.31 +0.60", "O5 -0.511 0.843 -2.262 -1.30 +0.67", "O6 2.938 0.751 1.427 -1.30 +0.15", "O7 0.441 2.443 2.287 -1.29 +0.24", "O8 0.460 -0.917 2.274 -1.29 +0.31", "O9 1.079 -0.854 -0.393 -1.33 +0.39", "O10 -1.140 0.781 0.334 -1.33 +0.40", "O11 -1.040 -2.315 0.379 -1.33 +0.42", "O12 0.993 2.362 -0.401 -1.30 +0.35", "Ga13 0.859 3.862 1.047 +2.00 +0.24", "Ga14 -0.877 -3.888 -1.021 +2.00 +0.46", "Ga15 0.900 -2.362 1.085 +2.00 +0.39", "Ga16 -0.900 2.373 -1.049 +2.00 +0.48", "O17 -1.974 -0.765 -4.195 -1.30 +0.50", "Ga18 -1.001 -2.324 -4.058 +1.92 +0.44", "Ga19 -0.991 0.789 -4.056 +1.92 +0.47"]}, "references": {"Hf_Ga(+1)": "One Hf lies on a 6-fold site of Ga, with 6 O at 2.01 to 2.15 Å. The site of Ga that holds Hf is of kind 2 of 2, which has 6 O at 1.94 to 2.07 Å in the perfect crystal.", "In_Ga(0)": "One In lies on a 6-fold site of Ga, with 6 O at 2.07 to 2.20 Å. The site of Ga that holds In is of kind 2 of 2, which has 6 O at 1.94 to 2.07 Å in the perfect crystal."}, "primitive_cell_Å": ["0.0000 3.0398 0.0000", "-1.3888 0.0000 5.6410", "6.1283 -1.5199 0.0022"], "supercell_matrix": [[-2, -2, -1], [-4, 1, 0], [1, -1, -2]], "nearest_image_Å": 12.6}, "run_times": ["r²SCAN relaxation in VASP, with core levels and a triplet's single point, 3 runs (170 atoms): 999 to 1,563 s each on 16 vCPUs (AMD EPYC, Intel Xeon).", "r²SCAN relaxation of the perfect cell in VASP, with core levels (170 atoms): 1,010 s on 16 vCPUs (AMD EPYC).", "r²SCAN single point in VASP, and its Bader charges in critic2, 4 runs (170 atoms): 614 to 688 s each on 16 vCPUs (AMD EPYC).", "r²SCAN single points without a core hole and with each, in VASP, from a semilocal warm-up, 4 runs (170 atoms): 1,127 to 3,067 s each on 16 vCPUs (AMD EPYC).", "HSE06 single point without a core hole, in VASP, from a semilocal warm-up, 4 runs (170 atoms): 2,408 to 2,979 s each on 16 vCPUs (AMD EPYC, Intel Xeon).", "HSE06 single point with a core hole, in VASP, from a semilocal warm-up, 8 runs (170 atoms): 2,647 to 3,867 s each on 16 vCPUs (AMD EPYC, Intel Xeon).", "PBEsol single points without a core hole and with each, in VASP, from a semilocal warm-up, 4 runs (170 atoms): 723 to 1,036 s each on 16 vCPUs (AMD EPYC).", "PBEsol single point without a core hole, in VASP, from a semilocal warm-up (170 atoms): 371 s on 16 vCPUs (AMD EPYC)."]}